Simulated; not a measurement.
{"formula": "Ba4SeCl6", "space_group": "Imm2", "property": "effective masses", "method": {"name": "r²SCAN+rVV10 without spin–orbit coupling or phonons, as the bare bands' conductivity masses, averaged over each edge's carriers at 300 K", "program": "The DFT code and BoltzTraP2 26.3.1", "known_error": "We have no test on bands as narrow as its holes', whose masses depend strongly on the functional, and whose real carriers often hop as small polarons, while in our tests the electrons' masses of 12 semiconductors were 8% off HSE06's."}, "notes": ["A carrier's mass is the harmonic mean over directions.", "The distance to the next band is the least at one k-point, among the states within 0.1 eV of the edge.", "Values are capped at 50 mₑ. A heavier mass is only rough, and the interpolation's noise can make it far too light.", "Coordinates of k are in the reciprocal axes of the conventional cell.", "The remaining notes are on the crystal's structure and ground state.", "The gap of a halide in r²SCAN+rVV10 is typically 25 to 35% too narrow, by our tests."], "structure": {"cell": {"a": 4.662, "b": 14.936, "c": 9.596}, "sites": [["Ba", "2a", 0, 0, 0], ["Ba", "2b", 0, 0.5, 0.0497], ["Ba", "4d", 0, 0.2224, 0.2756], ["Se", "2a", 0, 0, 0.3262], ["Cl", "4d", 0, 0.1194, 0.7314], ["Cl", "4d", 0, 0.3026, 0.974], ["Cl", "4d", 0, 0.3636, 0.553]], "relaxed_in": "r²SCAN+rVV10", "starting_structure": "a calculated one from the Open Quantum Materials Database"}, "values": {"electron_mass_mₑ": 1.0, "electron_masses_by_direction_mₑ": {"along a": 0.81, "along c": 1.0, "along b": 1.2}, "electron_density_of_states_mass_mₑ": 0.94, "effective_density_of_conduction_states_at_300_K_per_cm3": 2.3e+19, "conduction_bottom_at": "zone-boundary point k = (0, 1, 0)", "distance_to_the_next_conduction_band_eV": 0.77, "hole_mass_mₑ": 5.4, "hole_masses_by_direction_mₑ": {"along a": 1.8, "along c": "over 50", "along b": "over 50"}, "hole_density_of_states_mass_mₑ": 8.3, "effective_density_of_valence_states_at_300_K_per_cm3": 6e+20, "valence_top_at": "Γ", "distance_to_the_next_valence_band_eV": 0.39}, "ground_state": {"method": "r²SCAN+rVV10", "program": "dft", "energy_above_hull_meV_per_atom": 53, "magnetic_order": "none"}, "notes_on_the_results": {"notes": ["The valence band comes within 0.02 eV of its top at the zone-boundary point k = (0, 1, 0) too.", "Holes, whose edge lies at Γ: 1.84 mₑ along a, 94 along c and 2000 along b, with a harmonic mean of 5.42. Their band comes within 0.02 eV of that edge at the zone-boundary point k = (0, 1, 0), where the gap counts as direct. Their density-of-states mass, with all bands and valleys, is 8.31 mₑ. At the edge's own wavevector, the next band lies 0.47 eV lower. Among the states within 0.1 eV of the edge, that vertical distance falls to about 0.39 eV."]}, "run_times": {"this_property": ["r²SCAN+rVV10 single point with band energies (11 atoms, 45 k-points, bands at 31 k-points): 31 s on 4 vCPUs (Intel Xeon).", "r²SCAN+rVV10 single point with band energies, 4 runs (11 atoms, 45 k-points): from 16 s (bands at 107 k-points) to 42 s (bands at 320 k-points) on 16 vCPUs (Intel Xeon), summing to 1.8 min.", "BoltzTraP2, band interpolation and Boltzmann transport (11 atoms, 3 bands, 283 irreducible k-points): 3 s on 4 vCPUs (Intel Xeon).", "Together these used 32 vCPU-minutes."]}}